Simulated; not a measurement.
{"title": "CH₃F breaking its C–F bond, on bare β-Si₃N₄(10-10)", "sort": "an etchant's dissociation", "process": "chemical etching, by neutral molecules or atoms in a vacuum, with no ions, light or solvent", "equation": "the surface + CH₃F(g) → CH₃ (on 1 Si) + F (on 1 Si), with the surface's N44–Si80 and N45–Si81 and N47–Si83 parted", "notation": "A star marks an atom that is bound to the rest of the solid, a dot a dangling bond, and (g) one molecule or atom in the gas.", "surface": "bare β-Si₃N₄(10-10).", "molecules": ["CH₃F, fluoromethane"], "series": [{"series": "A molecule breaks one of its bonds on a bare surface (the surface: bare β-Si₃N₄(10-10))", "what_changes": "the etchant", "here": "CH₃F"}, {"series": "A molecule breaks one of its bonds on a bare surface (the etchant: CH₃F)", "what_changes": "the surface and its site", "here": "bare β-Si₃N₄(10-10)"}], "method": {"slab": "The slab was cut from the bulk crystal, with six planes of Si. Its lowest layers are held at the bulk's places, and their cut bonds are capped with H. Its top was annealed with the learned potential PET-MAD-S 1.6, and r²SCAN+rVV10 then chose among several forms. For this record DFT relaxed all but the 48 held atoms of the slab's 96 (Si₃₆N₄₈H₁₂), in a periodic cell of 11.56 by 11.56 Å at 98° (1.32 nm²) that is 22.5 Å high. The cell's sides and the held atoms' places were set beforehand, with our DFT code, another plane-wave PAW code.", "dft": "Plane-wave PAW DFT in VASP 6.6.1, with a cutoff of 500 eV, the Γ point alone, Gaussian smearing of 0.01 eV and a dipole correction. Each gas is one molecule in a box, at the same cutoff. The PAW datasets are VASP's C_GW_new, F_GW_new, H_GW, N_GW_new and Si, whose projectors are applied in real space on slabs. Structures were converged on r²SCAN+rVV10's own forces, to 0.03 eV/Å unless a doubt says otherwise, by our optimiser, in which a learned potential only chooses the next point. Each energy is then a single point from a fresh start, with its total moment held at a whole number. Where a closed shell on a slab had orbitals that polarise easily, or a narrow gap, a start with opposed moments was tried too, and a triplet if that won, if the gap was narrow or, in r²SCAN+rVV10, if one atom had filled and empty levels close together. A molecule with a small gap was tried at other total moments. Other methods began from r²SCAN+rVV10's moments, and on a slab kept an open shell's total. The lowest state is given, and that search can miss a lower one. The values in HSE06-D3(BJ), rev-vdW-DF2 and RPBE are such single points on r²SCAN+rVV10's structures, and not those methods' own minima or saddles. RPBE has no dispersion term, so can put a state that dispersion binds, as it does a large adsorbed molecule, far too high. Short launches in RPBE start each run, seed its spins, and print the charges of r²SCAN+rVV10's orbitals, which they then hold still. Their energies and forces, of which VASP can warn, aren't used. HSE06's exact exchange is on VASP's coarser grid (PRECFOCK = Fast), which by an estimate puts about 1% of such cases off by 0.02 to 0.05 eV, or over 10% of a small value.", "search": "Paths were searched with the potential PET-MAD (PET-MAD-S 1.6, learned from r²SCAN without spin), with D3(BJ) added. From 4 choices of reacting atoms it relaxed 107 poses with the bonds half made, tried to climb from 13 of them to saddles, and drove the bonds from 10 other starts, and found 20 paths, repeats included. 5 of the lowest paths were then tried in DFT. The record gives one that runs downhill from the gas if there is one, and otherwise the lowest, preferring those without side reactions. Each saddle has a negative curvature in DFT, and was followed down on both sides. A lower path, or another reaction altogether, may exist. Any barrier between the gas and the path's start wasn't searched for in DFT. Beside those counts, a second search from 35 new starts, with another learned potential, offered DFT two further paths. The path that is given came from it. The lowest product was sought from poses of the whole gas, and then by 207 relaxations in another learned potential, with the fragments set down at random sites or as in like cases' products. DFT relaxed 2 of the forms that those searches gave. The times that are listed leave out those searches' runs on the potentials.", "zero_point_terms": "They are harmonic, from the vibrations of 11 atoms at and around the reacting bonds, with all the others held. DFT's are from central differences of 0.03 Å, which soften the turning of an X–H, so that a free H₂'s or HF's reads up to about 200i cm⁻¹. "}, "known_errors": ["This sort of step hasn't been checked against measurements. Where 17 saddles from the same search were set against experiments, mostly for small molecules on silicon and metals, r²SCAN+rVV10's energy from the gas was off by 0.38 eV on average (70% of their mean size), and too low in 16. These checks, and any counts of repeated searches, are from calculations in our DFT code, another code. The quickest 26 of 28 steps that were searched afresh in both codes had the same sort of outcome, though in one a search found only a part of the path. Their r²SCAN+rVV10 barriers and other energies differed by a mean 0.018 eV (under 2%), and by at most 0.05 eV but for two reaction energies (0.13 and 0.28 eV), whose searches probably found different products. The other 2 weren't compared.", "In a random 44 steps with a whole barrier, a harder search from another seed moved that by a mean 0.04 eV (3%), and lowered no highest saddle by over 0.05 eV, but in two it found only a barrier 0.3 or 0.5 eV (5 or 48%) higher. Of eight with a partial or stray path, it lowered one by 1.05 eV (75% of those barriers' mean). Of 11 with no barrier, it gave a saddle in one. ", "Energies are electronic ones, extrapolated to no smearing, with no zero-point, thermal or entropy terms and no spin–orbit coupling. They hold for this slab and coverage, and the slab's size wasn't varied for this case.", "The usual search tries only some starts, at nearby pairs of sites, so for a dissociation it can miss a much easier route, such as an attack from another side or by a farther atom."], "doubts": ["Some of these results are doubtful; see the notes after them."], "reacting_bonds": {"mechanism_searched": "One C–F bond parts. The halves were drawn towards open atoms of the surface, but are free to end anywhere, or to part further.", "site_and_mechanism": "with F drawn to Si and C to N", "bonds_to_break": ["F101–C97"], "pairs_that_the_search_drew_together": ["Si79–F101", "N67–C97"]}, "outcome": "One saddle was found on the path.", "values": [{"quantity": "barrier", "definition": "The energy of the saddle less that of the path's start.", "eV": {"r²SCAN+rVV10": 0.23, "HSE06-D3(BJ)": 0.36, "rev-vdW-DF2": 0.17, "RPBE": 0.16}, "agreement": "The slab's 3 methods with dispersion span 0.19 eV, or 83% of r²SCAN+rVV10's value.", "zero_point_term_to_add_eV": {"r²SCAN+rVV10": -0.05}}, {"quantity": "saddle's energy from the gas", "definition": "The energy of the saddle less that of the reactants apart. It's negative where the saddle lies below the gas's level.", "eV": {"r²SCAN+rVV10": -0.94, "HSE06-D3(BJ)": -0.71, "rev-vdW-DF2": -0.87, "RPBE": -0.33}, "agreement": "The slab's 3 methods with dispersion agree on the sign, and span 0.23 eV, or 24% of r²SCAN+rVV10's value. RPBE, without dispersion, has the same sign as r²SCAN+rVV10.", "zero_point_term_to_add_eV": {"r²SCAN+rVV10": 0.01}}, {"quantity": "reverse barrier", "definition": "The energy of the saddle less that of the path's end.", "eV": {"r²SCAN+rVV10": 4.32, "HSE06-D3(BJ)": 3.86, "rev-vdW-DF2": 4.04, "RPBE": 4.33}, "agreement": "The slab's 3 methods with dispersion span 0.46 eV, or 11% of r²SCAN+rVV10's value.", "zero_point_term_to_add_eV": {"r²SCAN+rVV10": 0.0}}, {"quantity": "adsorption energy", "definition": "The energy of the path's start less that of the reactants apart. It's negative where the gas binds, before it reacts. Only places near the reacting sites were searched.", "eV": {"r²SCAN+rVV10": -1.17, "HSE06-D3(BJ)": -1.07, "rev-vdW-DF2": -1.04, "RPBE": -0.48}, "agreement": "The slab's 3 methods with dispersion agree on the sign, and span 0.13 eV, or 11% of r²SCAN+rVV10's value. RPBE, without dispersion, has the same sign as r²SCAN+rVV10.", "zero_point_term_to_add_eV": {"r²SCAN+rVV10": 0.06}}, {"quantity": "reaction energy", "definition": "The energy of the path's end less that of the reactants apart. It's negative where the step releases energy. The product is the minimum in which this path ends, and may not be the lowest.", "eV": {"r²SCAN+rVV10": -5.26, "HSE06-D3(BJ)": -4.57, "rev-vdW-DF2": -4.91, "RPBE": -4.66}, "agreement": "The slab's 3 methods with dispersion agree on the sign, and span 0.69 eV, or 13% of r²SCAN+rVV10's value. RPBE, without dispersion, has the same sign as r²SCAN+rVV10.", "zero_point_term_to_add_eV": {"r²SCAN+rVV10": 0.01}}], "notes": ["A separate search over sites and conformers found no product of this equation alone that lies more than 0.05 eV below this path's.", "In the potential, 1 of the 20 paths that were found reached the product with no saddle.", "HSE06-D3(BJ)'s values, and any that build on them, are less sure for the saddle, where r²SCAN+rVV10's gap is under 0.3 eV, since exact exchange on so few k-points can open a false gap."], "states": {"about": "All of these are r²SCAN+rVV10's, unless a key names another method. An atom's number is its place in the cell, and a bonded neighbour is any atom within about 1.3 times the sum of the covalent radii, which at a saddle can be a mere contact. Energies count from the surface before the step, with any arriving gas far away. An imaginary wavenumber is from DFT's curvature along a direction that the optimiser's model gave, so its size is roughly a lower limit. Stiff vibrations are the harmonic ones above 1300 cm⁻¹, of the atoms around the reacting bonds alone. An atom's moment is that within its Voronoi cell. A slab's gap and edges are those of the whole thin slab at its k-points, surface states and underside included, so they aren't the material's own. Where a molecule has no bound empty level, its LUMO is a state of its box. The dipole is the whole cell's, and is positive where its positive end is on top. Bader's charges are from VASP's smooth valence density, in basins that critic2 found, and in tests lay up to 0.23 e from those of our DFT code (about 6% of Si's, and 10% of H's). ", "in_order": [{"state": "the surface before the step", "is": "a minimum", "bonded_neighbours_Å": {"N67": "Si79 1.65, Si80 1.69, Si49 1.80", "Si79": "N65 1.63, N69 1.65, N67 1.65"}, "bader_charges_e": {"N67": -2.3, "Si79": 2.99}, "gap_eV": {"r²SCAN+rVV10": 1.86, "HSE06-D3(BJ)": 2.73}, "band_edges_from_the_vacuum_eV": {"r²SCAN+rVV10": {"highest_filled": -5.13, "lowest_empty": -3.27}, "HSE06-D3(BJ)": {"highest_filled": -5.69, "lowest_empty": -2.96}}, "dipole_e_Å": -0.93}, {"state": "the arriving gas", "is": "a molecule of CH₃F", "lengths_Å": {"F101–C97": 1.39}, "stiff_vibrations_per_cm": [1467, 1481, 1483, 3018, 3108, 3110], "bonded_neighbours_Å": {"C97": "H100 1.09, H98 1.09, H99 1.09, F101 1.39", "F101": "C97 1.39"}, "bader_charges_e": {"C97": 0.56, "F101": -0.67}, "homo_lumo_gap_eV": {"r²SCAN+rVV10": 8.3, "HSE06-D3(BJ)": 9.04}}, {"state": "the path's start", "is": "a minimum", "energy_eV": -1.17, "lengths_Å": {"F101–C97": 1.52, "Si79–F101": 1.84, "N67–C97": 3.07}, "stiff_vibrations_per_cm": [1432, 1441, 1462, 3058, 3186, 3232], "bonded_neighbours_Å": {"N67": "Si79 1.67, Si80 1.68, Si49 1.78", "Si79": "N65 1.65, N69 1.67, N67 1.67, F101 1.84", "C97": "H98 1.08, H99 1.09, H100 1.09, F101 1.52", "F101": "C97 1.52, Si79 1.84"}, "bader_charges_e": {"N67": -2.31, "Si79": 3.11, "C97": 0.18, "F101": -0.72, "sum over the atoms from the gas": 0.0}, "gap_eV": {"r²SCAN+rVV10": 1.86, "HSE06-D3(BJ)": 2.74}, "dipole_e_Å": -0.21}, {"state": "the saddle", "is": "a saddle", "energy_eV": -0.94, "lengths_Å": {"F101–C97": 1.8, "Si79–F101": 1.71, "N67–C97": 3.07}, "imaginary_wavenumber_per_cm": 815, "stiff_vibrations_per_cm": [1304, 1411, 1446, 3028, 3216, 3278], "bonded_neighbours_Å": {"N67": "Si80 1.68, Si79 1.69, Si49 1.77", "Si79": "N65 1.66, N69 1.69, N67 1.69, F101 1.71", "C97": "H98 1.08, H100 1.08, H99 1.09", "F101": "Si79 1.71"}, "bader_charges_e": {"N67": -2.31, "Si79": 3.14, "C97": 0.02, "F101": -0.74, "sum over the atoms from the gas": -0.15}, "moments_muB": {"cell": 0.0, "C97": -0.12}, "gap_eV": {"r²SCAN+rVV10": 0.0, "HSE06-D3(BJ)": 0.6}, "dipole_e_Å": -0.23}, {"state": "the path's end", "is": "a minimum", "energy_eV": -5.26, "lengths_Å": {"F101–C97": 3.17, "Si79–F101": 1.59, "N67–C97": 2.98}, "stiff_vibrations_per_cm": [1428, 1437, 3018, 3096, 3121], "bonded_neighbours_Å": {"N67": "Si79 1.70, Si80 1.73, Si49 1.74", "Si79": "F101 1.59, N65 1.70, N67 1.70, N69 1.73", "C97": "H99 1.09, H100 1.09, H98 1.10, Si80 1.84", "F101": "Si79 1.59"}, "bader_charges_e": {"N67": -2.31, "Si79": 3.16, "C97": -0.76, "F101": -0.85, "sum over the atoms from the gas": -1.52}, "moments_muB": {"cell": 0.0, "N73": -0.49, "N77": 0.47, "N76": 0.2, "N75": -0.19}, "gap_eV": {"r²SCAN+rVV10": 1.17, "HSE06-D3(BJ)": 1.73}, "dipole_e_Å": -0.57, "other_bonds_since_the_reactants": "Si80–C97 formed, and N44–Si80, N45–Si81 and N47–Si83 parted"}]}, "structures": {"about": "Positions in Å of the reacting groups and the atoms that hold them, with the vacuum along +z. The minima and saddles are r²SCAN+rVV10's. The slab is periodic in its plane, so two bonded atoms may be printed a cell apart.", "the path's start": "Si49 3.98 10.16 11.38; N65 0.34 8.12 12.08; N67 3.01 9.00 12.31; N69 0.86 10.87 12.31; Si79 1.38 9.30 12.58; Si80 3.69 7.55 11.80; C97 2.39 10.50 14.92; H98 2.34 10.35 15.99; H99 1.95 11.42 14.56; H100 3.35 10.29 14.46; F101 1.46 9.40 14.41", "the saddle": "Si49 3.97 10.15 11.38; N65 0.35 8.12 12.08; N67 3.00 9.00 12.31; N69 0.86 10.86 12.30; Si79 1.37 9.29 12.67; Si80 3.68 7.55 11.82; C97 2.63 10.60 14.90; H98 2.31 10.61 15.94; H99 2.36 11.44 14.26; H100 3.54 10.08 14.64; F101 1.44 9.36 14.37", "the path's end": "Si49 3.84 9.90 11.35; N65 0.27 8.04 12.11; N67 2.91 8.84 12.38; N69 0.74 10.76 12.29; Si79 1.30 9.20 12.80; Si80 3.47 7.28 12.89; C97 3.48 7.08 14.72; H98 3.86 6.09 14.99; H99 2.48 7.17 15.14; H100 4.12 7.84 15.19; F101 1.12 9.18 14.38"}, "notes_on_the_results": {"doubts": ["This is the cleaved face, on which half of the threefold Si atoms have sunk towards a fourth N. It has states in the gap.", "By the path's end, N44–Si80, N45–Si81 and N47–Si83 parted too. The search didn't ask for that, and the energies include it.", "In the saddle the slab has no gap over its k-points, as where a carrier spreads through it, so its total moment is only the one that was imposed. "]}, "run_times": ["search for the step's paths with the learned potential PET-MAD and D3(BJ) (101 atoms): 1,822 s on 16 vCPUs (AMD EPYC).", "starts for a second search with the learned potential PET-MAD and D3(BJ) (101 atoms): 341 s on 8 vCPUs (AMD EPYC).", "searches for saddles and their ends with a learned potential, and not DFT (101 atoms): 163 s on one shared H100.", "single points on a second search's paths with the learned potential PET-MAD and D3(BJ) (101 atoms): 73 s on 4 vCPUs (AMD EPYC).", "r²SCAN+rVV10 relaxation in VASP, with the learned potential PET-MAD choosing the steps, 5 runs (96 to 101 atoms): 232 to 581 s each on 32 vCPUs (AMD EPYC, Intel Xeon).", "r²SCAN+rVV10 single point in VASP, after a rough start in RPBE, 12 runs (96 to 101 atoms): 166 to 4,347 s each on 32 vCPUs (AMD EPYC, Intel Xeon).", "r²SCAN+rVV10 relaxation of a molecule in VASP, with the learned potential PET-MAD choosing the steps (5 atoms): 391 s on 8 vCPUs (AMD EPYC).", "r²SCAN+rVV10 single point of a molecule in VASP, after a rough start in RPBE (5 atoms): 122 s on 8 vCPUs (AMD EPYC).", "r²SCAN+rVV10 search for saddles and their ends in VASP, with the learned potential PET-MAD choosing the steps, 2 runs (101 atoms): 52,733 to 52,754 s each on 32 vCPUs (AMD EPYC).", "rev-vdW-DF2 single point of a molecule in VASP, after a rough start in RPBE (5 atoms): 35 s on 8 vCPUs (AMD EPYC).", "RPBE single point of a molecule in VASP, after a rough start in RPBE (5 atoms): 16 s on 8 vCPUs (AMD EPYC).", "HSE06-D3(BJ) single point of a molecule in VASP, after a rough start in RPBE (5 atoms): 29 s on 8 vCPUs (AMD EPYC).", "rev-vdW-DF2 single point in VASP, after a rough start in RPBE, 4 runs (96 to 101 atoms): 112 to 2,743 s each on 16 vCPUs (AMD EPYC).", "RPBE single point in VASP, after a rough start in RPBE, 4 runs (96 to 101 atoms): 75 to 1,958 s each on 16 vCPUs (AMD EPYC, Intel Xeon).", "HSE06-D3(BJ) single point in VASP, after a rough start in RPBE, 4 runs (96 to 101 atoms): 237 to 1,988 s each on 32 vCPUs (AMD EPYC, Intel Xeon).", "r²SCAN+rVV10 force constants by finite differences in VASP, 4 runs (96 to 101 atoms): 1,169 to 11,838 s each on 32 vCPUs (AMD EPYC, Intel Xeon).", "r²SCAN+rVV10 force constants by finite differences in VASP (5 atoms): 581 s on 8 vCPUs (AMD EPYC)."]}